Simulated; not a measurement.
{"property": "hyperfine couplings of a paramagnetic defect, as ESR and ENDOR would see them", "host": "monoclinic ZrO₂", "formula": "ZrO2", "defect": "C on a site of O next to Ta on a site of Zr", "symbol": "C_O–Ta_Zr", "charge": 0, "spin_S": "1/2", "lies_on": "site 1 of O's 2 kinds (4 Zr at a mean 2.21 Å in the crystal)", "method": "Every coupling is calculated by DFT, and not measured, in the plane-wave PAW program VASP 6.6.1 (a patched build), with the tensors as in Szász, Hornos, Marsman and Gali (Phys. Rev. B 88, 075202). Each is under its method's name: the screened hybrid HSE06; DD-PBE0, an unscreened hybrid with a share of 1/ε∞ = 0.206 of exact exchange (with ε∞ from r²SCAN in our DFT code); the meta-GGA r²SCAN; or the GGA PBEsol. With less exact exchange a trapped carrier tends to spread further. The cell has 144 sites, on r²SCAN's lattice from our DFT code, with the Γ point alone, a cutoff of 400 eV and the PAW files C, O, Ta_sv_GW and Zr_sv_GW. The starting structure and the spin came from an earlier search over sites, shapes and spins, in r²SCAN and HSE06 in our DFT code. HSE06 relaxed it at that spin, aiming at forces under 0.05 eV/Å. Each method was then made self-consistent at that one structure and spin, from HSE06's orbitals. The contact term includes VASP's perturbative term for the core's polarisation at C and O, which VASP finds with a GGA's potential in every method. It leaves out the frozen core's polarisation at Ta and Zr. No quadrupole coupling is given for Ta, as the field gradient there depends too much on the PAW file or on spin–orbit coupling. The calculation is scalar-relativistic, with no spin–orbit coupling, and so has no g shift and no orbital term. It has no vibrations either. Nuclear spins, moments and abundances are from EasySpin's table, after Stone (IAEA INDC(NDS)-0658 and 0650).", "lab_check": "For transition-metal guests' own nuclei, the method missed its check against 28 measured couplings: HSE06's median error in a coupling's size was 39%, with 8 within 30%. DD-PBE0's was 39%, r²SCAN's 51% and PBEsol's 48%. Even the 16 d³ and d⁵ ions of V to Fe, which have little orbital moment, were all too small in size in HSE06, by 30 to 57%. The 5 d⁷ and d⁸ ions of Co, Ni and Cu, whose orbital term is left out, were all too large, by 15 to 216%. For nuclei other than transition-metal guests' own, the method passed its check against 73 measured couplings of 45 centres: HSE06's median error in a coupling's size was 7%, with 65 within 30%. DD-PBE0's was 7%, r²SCAN's 10% and PBEsol's 19%. HSE06's median error in 16 measured quadrupole couplings' sizes was 8%, and 58 of 71 centres had the point group of their source's model. Signs weren't checked, and many of the measured values were read from abstracts or from others' tables. Another 8 measured centres have no finished calculation.", "known_error": "In tests in HSE06 on a few centres, the largest coupling of the atom with the most spin changed by up to 7% in a cell twice as large (5 centres, in SiC, AlN, Si₃N₄ and HfO₂), by up to 3% with a higher cutoff and finer grids (9 centres), and by under 1% when relaxed further (10). In the first two of those tests, weaker couplings changed by up to 11% and 6%. All of those were at the Γ point. For five more centres in smaller cells of InGaZnO₄, In₂O₃ and ZnO, three of them at a mean-value point, the higher cutoff and finer grids changed none by over 4%. In narrower gaps the spin reaches further, and the errors are larger: for Se⁺ in Si, in PBEsol, 512 sites on a mesh changed the nearest Si's coupling by about 20%, and a weaker one by over a factor of two. Each PAW file was tested on a few small radicals or free ions, against all-electron X2C in PySCF in the same functional, with the coupling's operator by our own code. Each isotope below has VASP's error in a for the worst test with s-like spin, and for the worst with pure p or d spin, whose a comes from polarisation alone, where there was such a test. Those errors are percentages of the all-electron HSE06 value, and a positive one lies on the side away from zero. With p or d spin, much of r²SCAN's and PBEsol's difference from HSE06 in a is this error in the core's treatment, so b and the atoms' spins compare the functionals more fairly. The field gradients weren't tested in that way. Quadrupole couplings of B, Zn, Ga, Ge and In may be somewhat off. Searching 61 defects again, with three times the random moves, found a lower state at 7 of their 183 stable charges (4%).", "definitions": "Couplings are for H = S·A·I, with the state's whole spin S, and include the sign of the isotope's magnetic moment. The isotropic part a is the contact term. The axial part b is half of the dipolar principal value of largest size, so an axial tensor has a + 2b along its axis and a − b across it. At g = 2, 28.0 MHz splits a line by 1 mT. Vzz is the electric field gradient's principal value of largest size, and η is |Vxx − Vyy|/|Vzz|. In the methods other than HSE06, b and Vzz are from the principal values whose axes lie nearest to HSE06's. An atom's spin is the net spin, in electrons, of all the space that is nearer to it than to any other atom, so a vacancy's is shared among its neighbours. The parts by angular momentum are those within its PAW sphere, which misses much of a diffuse orbital and can take in some of a neighbour's. Places are in Å from the defect's middle. They and the axes are in the Cartesian frame of the primitive cell below. A small v is a vacancy.", "notes": ["In the search this charge was never the lowest, at any Fermi level in the gap, so it would be seen only out of equilibrium, as after light or irradiation.", "No a is given in r²SCAN for Ta. In the other methods it may be well off too, through the PAW file. ", "A small a of Zr is rough, and wasn't used in finding the point group. The couplings were calculated with VASP's fine grid doubled. "], "structure_in_HSE06": {"in_words": "One C lies on a 4-fold site of O, with 1 Ta at 2.04 Å, 3 Zr at 2.25 to 2.35 Å and 6 O at 2.54 to 2.87 Å. One Ta lies on a 7-fold site of Zr, with 6 O at 1.95 to 2.28 Å and 1 C at 2.04 Å. Those two atoms are 2.04 Å apart.", "atoms_as_element_x_y_z_spin": ["C 0.27 -0.73 0.66 0.69", "Ta -0.27 0.73 -0.66 -0.01", "O -1.44 2.12 0.05 0.00", "O -1.94 -0.38 -0.96 0.01", "O 1.25 1.76 -1.59 0.00", "O -1.01 1.32 -2.57 0.00", "O 0.84 1.73 0.97 0.06", "Zr 1.97 -1.91 -0.24 0.03", "O 0.80 -0.85 -1.91 0.03", "Zr -0.69 -2.36 1.99 0.00", "Zr 1.56 0.21 2.39 0.08", "O 2.77 -1.26 1.66 0.01", "O -0.01 -0.90 3.41 0.02", "O 0.86 -3.52 1.00 0.01", "O -1.46 -3.04 0.07 0.02", "O -2.47 -1.31 1.70 0.00"]}, "spin_on_all_atoms_by_element": {"HSE06": {"C": 0.69, "O": 0.2, "Ta": -0.01, "Zr": 0.12}, "DD-PBE0": {"C": 0.68, "O": 0.2, "Ta": -0.01, "Zr": 0.12}, "r²SCAN": {"C": 0.68, "O": 0.21, "Ta": -0.01, "Zr": 0.12}, "PBEsol": {"C": 0.63, "O": 0.25, "Ta": 0.0, "Zr": 0.12}}, "isotopes": {"¹³C": {"I": "1/2", "γ/2π_MHz/T": 10.708, "natural_abundance_percent": 1.07, "tests_on_radicals": {"with s-like spin": {"all_electron_a_in_HSE06_MHz": 288, "VASP's_error_percent": {"HSE06": 1, "r²SCAN": 9, "PBEsol": 5}}, "with pure p spin": {"all_electron_a_in_HSE06_MHz": 83.2, "VASP's_error_percent": {"HSE06": 5, "r²SCAN": 40, "PBEsol": 19}}, "VASP's_error_in_b_in_HSE06_percent": 3}}, "¹⁸¹Ta": {"I": "7/2", "γ/2π_MHz/T": 5.163, "Q_barn": 3.17, "natural_abundance_percent": 99.988, "tests_on_radicals": {"with pure d spin": {"all_electron_a_in_HSE06_MHz": -978, "VASP's_error_percent": {"HSE06": 28, "r²SCAN": 41, "PBEsol": 19}}}}, "⁹¹Zr": {"I": "5/2", "γ/2π_MHz/T": -3.975, "Q_barn": -0.176, "natural_abundance_percent": 11.22, "tests_on_radicals": {"with pure d spin": {"all_electron_a_in_HSE06_MHz": 241, "VASP's_error_percent": {"HSE06": 16, "r²SCAN": 58}}, "with s-like spin": {"all_electron_a_in_HSE06_MHz": -255, "VASP's_error_percent": {"HSE06": -12, "r²SCAN": -9, "PBEsol": -10}}, "VASP's_error_in_b_in_HSE06_percent": 0}}, "¹⁷O": {"I": "5/2", "γ/2π_MHz/T": -5.774, "Q_barn": -0.0256, "natural_abundance_percent": 0.038, "tests_on_radicals": {"with s-like spin": {"all_electron_a_in_HSE06_MHz": -275, "VASP's_error_percent": {"HSE06": 3, "r²SCAN": 15, "PBEsol": 6}}, "with pure p spin": {"all_electron_a_in_HSE06_MHz": -58.8, "VASP's_error_percent": {"HSE06": 5, "r²SCAN": 69, "PBEsol": 19}}, "VASP's_error_in_b_in_HSE06_percent": 2}}}, "about_the_shells": "No symmetry was imposed on the runs. The approximate point group has those of the crystal's operations that keep the nearby atoms within 0.07 Å (0.2 Å in a flexible network, if its bonds match), and the main spins and their couplings within 15%, in HSE06 or on a mesh if one was run. Spins and tensors are averaged over it, since the supercell and its k-point often have less symmetry than the defect. Where they split like nuclei by more than that, the group found is too low. A shell is the nuclei of one element that lie about as far from the defect's middle and whose principal values match within about 5% of the largest, by symmetry or by chance. Its values are their mean, and its place, neighbours and axis are those of one of them. Only the defect's own atoms, those with the most spin and the most strongly coupled are given, and none that lies nearly as close to the defect's image in the next cell. The values are for one frozen structure, whose spin can be gathered on fewer atoms than ESR finds. A real centre that hops or tunnels between like distortions shows their average, and one on another of the host's sites may differ.", "approximate_point_group": "C1", "shells": [{"nucleus": "¹³C", "count": 1, "role": "the defect's own and the one with the most spin in HSE06", "place_Å": "0.27 -0.73 0.66", "neighbours": "1 Ta at 2.04 Å and 3 Zr at 2.25 to 2.35 Å", "spin_on_each_atom": {"HSE06": 0.692, "DD-PBE0": 0.684, "r²SCAN": 0.679, "PBEsol": 0.628}, "spin_in_its_sphere_in_HSE06": {"s": 0.016, "p": 0.336}, "isotropic_a_MHz": {"HSE06": 29.5, "DD-PBE0": 27.9, "r²SCAN": 80.6, "PBEsol": 31.9}, "core's_part_of_a_in_HSE06_MHz": -67.9, "axial_b_MHz": {"HSE06": 57.3, "DD-PBE0": 57.0, "r²SCAN": 58.7, "PBEsol": 51.7}, "principal_values_in_HSE06_MHz": [144, -29.3, -26.2], "axis_of_b_in_HSE06": "0.23 0.70 0.68"}, {"nucleus": "¹⁸¹Ta", "count": 1, "role": "the defect's own", "place_Å": "-0.27 0.73 -0.66", "from_the_nearest_atom_with_the_most_spin_Å": 2.04, "neighbours": "6 O at 1.95 to 2.28 Å and 1 C at 2.04 Å", "spin_on_each_atom": {"HSE06": -0.01, "DD-PBE0": -0.008, "r²SCAN": -0.009, "PBEsol": -0.002}, "spin_in_its_sphere_in_HSE06": {"s": -0.016, "d": -0.013, "f": 0.005}, "isotropic_a_MHz": {"HSE06": -64.4, "DD-PBE0": -63.4, "PBEsol": -56.8}, "axial_b_MHz": {"HSE06": 3.3, "DD-PBE0": 3.33, "r²SCAN": 3.03, "PBEsol": 3.36}, "principal_values_in_HSE06_MHz": [-70.3, -65.1, -57.8], "axis_of_b_in_HSE06": "-0.04 0.97 0.23"}, {"nucleus": "⁹¹Zr", "count": 1, "place_Å": "1.56 0.21 2.39", "from_the_nearest_atom_with_the_most_spin_Å": 2.35, "neighbours": "6 O at 2.04 to 2.29 Å and 1 C at 2.35 Å", "spin_on_each_atom": {"HSE06": 0.079, "DD-PBE0": 0.078, "r²SCAN": 0.077, "PBEsol": 0.073}, "spin_in_its_sphere_in_HSE06": {"s": 0.013, "p": 0.008, "d": 0.045, "f": 0.002}, "isotropic_a_MHz": {"HSE06": -60.6, "DD-PBE0": -58.6, "r²SCAN": -56.4, "PBEsol": -45.6}, "axial_b_MHz": {"HSE06": -14.5, "DD-PBE0": -14.5, "r²SCAN": -14.4, "PBEsol": -13.8}, "principal_values_in_HSE06_MHz": [-89.7, -47.5, -44.7], "axis_of_b_in_HSE06": "0.59 0.40 0.70", "quadrupole_coupling_eQVzz/h_MHz": {"HSE06": -20.4, "DD-PBE0": -20.3, "r²SCAN": -20.0, "PBEsol": -19.9}, "η_in_HSE06": 0.33}, {"nucleus": "¹⁷O", "count": 1, "place_Å": "0.84 1.73 0.97", "from_the_nearest_atom_with_the_most_spin_Å": 2.54, "neighbours": "3 Zr at 2.15 to 2.28 Å and 1 Ta at 2.21 Å", "spin_on_each_atom": {"HSE06": 0.058, "DD-PBE0": 0.058, "r²SCAN": 0.058, "PBEsol": 0.064}, "spin_in_its_sphere_in_HSE06": {"s": 0.003, "p": 0.044}, "isotropic_a_MHz": {"HSE06": -22.8, "DD-PBE0": -21.9, "r²SCAN": -24.9, "PBEsol": -17.5}, "core's_part_of_a_in_HSE06_MHz": 7.25, "axial_b_MHz": {"HSE06": -9.35, "DD-PBE0": -9.43, "r²SCAN": -9.49, "PBEsol": -9.85}, "principal_values_in_HSE06_MHz": [-41.5, -13.7, -13.2], "axis_of_b_in_HSE06": "0.43 0.88 0.21", "quadrupole_coupling_eQVzz/h_MHz": {"HSE06": -1.55, "DD-PBE0": -1.57, "r²SCAN": -1.56, "PBEsol": -1.68}, "η_in_HSE06": 0.47}, {"nucleus": "⁹¹Zr", "count": 1, "place_Å": "1.97 -1.91 -0.24", "from_the_nearest_atom_with_the_most_spin_Å": 2.25, "neighbours": "6 O at 2.04 to 2.31 Å and 1 C at 2.25 Å", "spin_on_each_atom": {"HSE06": 0.028, "DD-PBE0": 0.028, "r²SCAN": 0.027, "PBEsol": 0.03}, "spin_in_its_sphere_in_HSE06": {"s": 0.005, "p": 0.003, "d": 0.012, "f": 0.001}, "isotropic_a_MHz": {"HSE06": -27.7, "DD-PBE0": -27.3, "r²SCAN": -23.5, "PBEsol": -24.4}, "axial_b_MHz": {"HSE06": -6.06, "DD-PBE0": -6.06, "r²SCAN": -6.13, "PBEsol": -6.04}, "principal_values_in_HSE06_MHz": [-39.9, -23.1, -20.3], "axis_of_b_in_HSE06": "0.93 -0.26 -0.26", "quadrupole_coupling_eQVzz/h_MHz": {"HSE06": -25.2, "DD-PBE0": -25.2, "r²SCAN": -25.0, "PBEsol": -24.9}, "η_in_HSE06": 0.32}, {"nucleus": "¹⁷O", "count": 1, "place_Å": "0.80 -0.85 -1.91", "from_the_nearest_atom_with_the_most_spin_Å": 2.63, "neighbours": "3 Zr at 2.15 to 2.30 Å and 1 Ta at 2.28 Å", "spin_on_each_atom": {"HSE06": 0.03, "DD-PBE0": 0.03, "r²SCAN": 0.031, "PBEsol": 0.035}, "spin_in_its_sphere_in_HSE06": {"s": 0.002, "p": 0.022}, "isotropic_a_MHz": {"HSE06": -15.5, "DD-PBE0": -15.2, "r²SCAN": -17.1, "PBEsol": -13.8}, "core's_part_of_a_in_HSE06_MHz": 3.48, "axial_b_MHz": {"HSE06": -4.66, "DD-PBE0": -4.74, "r²SCAN": -5.06, "PBEsol": -5.29}, "principal_values_in_HSE06_MHz": [-24.8, -10.9, -10.8], "axis_of_b_in_HSE06": "-0.43 -0.20 0.88", "quadrupole_coupling_eQVzz/h_MHz": {"HSE06": -1.61, "DD-PBE0": -1.6, "r²SCAN": -1.57, "PBEsol": -1.54}, "η_in_HSE06": 0.39}, {"nucleus": "¹⁷O", "count": 1, "place_Å": "-1.46 -3.04 0.07", "from_the_nearest_atom_with_the_most_spin_Å": 2.95, "neighbours": "3 Zr at 2.05 to 2.18 Å", "spin_on_each_atom": {"HSE06": 0.024, "DD-PBE0": 0.024, "r²SCAN": 0.025, "PBEsol": 0.028}, "spin_in_its_sphere_in_HSE06": {"s": 0.001, "p": 0.016}, "isotropic_a_MHz": {"HSE06": -6.91, "DD-PBE0": -6.65, "r²SCAN": -8.09, "PBEsol": -5.34}, "core's_part_of_a_in_HSE06_MHz": 2.73, "axial_b_MHz": {"HSE06": -3.53, "DD-PBE0": -3.57, "r²SCAN": -3.79, "PBEsol": -3.85}, "principal_values_in_HSE06_MHz": [-14.0, -3.43, -3.33], "axis_of_b_in_HSE06": "0.63 0.78 -0.05", "quadrupole_coupling_eQVzz/h_MHz": {"HSE06": -0.64, "DD-PBE0": -0.61, "r²SCAN": -0.53, "PBEsol": -0.55}, "η_in_HSE06": 0.2}, {"nucleus": "¹⁷O", "count": 1, "place_Å": "-0.01 -0.90 3.41", "from_the_nearest_atom_with_the_most_spin_Å": 2.76, "neighbours": "4 Zr at 2.15 to 2.27 Å", "spin_on_each_atom": {"HSE06": 0.019, "DD-PBE0": 0.02, "r²SCAN": 0.021, "PBEsol": 0.025}, "spin_in_its_sphere_in_HSE06": {"s": 0.001, "p": 0.014}, "isotropic_a_MHz": {"HSE06": -4.71, "DD-PBE0": -4.55, "r²SCAN": -5.79, "PBEsol": -3.74}, "core's_part_of_a_in_HSE06_MHz": 2.3, "axial_b_MHz": {"HSE06": -3.25, "DD-PBE0": -3.32, "r²SCAN": -3.53, "PBEsol": -3.91}, "principal_values_in_HSE06_MHz": [-11.2, -1.58, -1.34], "axis_of_b_in_HSE06": "0.36 0.05 0.93", "quadrupole_coupling_eQVzz/h_MHz": {"HSE06": -0.73, "DD-PBE0": -0.73, "r²SCAN": -0.71, "PBEsol": -0.66}, "η_in_HSE06": 0.44}], "agreement_between_methods": {"about": "Each is against HSE06. The overlap is 1 − Σ|s − s′|/Σ(|s| + |s′|) over all atoms, and is 1 where their spins are the same. The counts and the mean are over the shells above that have a principal value of 5 MHz or more in HSE06, and the mean is of the changes' sizes, in the principal value whose axis lies nearest to that of HSE06's largest. DD-PBE0 has nearly HSE06's share of exact exchange in this host, so their agreement is little test.", "DD-PBE0": {"overlap_of_the_atoms'_spins": 0.99, "shells_with_the_same_sign_of_a": "8 of 8", "same_strongest_shell": true, "mean_change_in_the_largest_principal_value_percent": 1}, "r²SCAN": {"overlap_of_the_atoms'_spins": 0.98, "shells_with_the_same_sign_of_a": "7 of 7", "same_strongest_shell": true, "mean_change_in_the_largest_principal_value_percent": 14}, "PBEsol": {"overlap_of_the_atoms'_spins": 0.93, "shells_with_the_same_sign_of_a": "8 of 8", "same_strongest_shell": true, "mean_change_in_the_largest_principal_value_percent": 8}}, "host_crystal": {"space_group": "P2_1/c", "primitive_cell_Å": ["5.1534 0.0000 -0.0098", "0.0000 5.2249 0.0000", "-0.8617 0.0000 5.2606"], "supercell_matrix": [[-1, -2, -1], [1, -2, 1], [-2, 1, 1]], "nearest_image_Å": 12.5}, "run_times": ["a rough start in PBEsol or PBEsol+U, an HSE06 relaxation, and the couplings in HSE06 and then in the three other methods, in VASP (144 atoms): 12,039 s on 16 vCPUs (AMD EPYC)."]}